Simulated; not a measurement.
{"formula": "Li2SeO4·H2O", "space_group": "P2_1", "property": "relaxed structure and formation energy", "method": {"name": "r²SCAN", "program": "dft", "known_error": "On oxides and halides in our tests, it missed measured formation enthalpies by 0.07 eV per atom and volumes by 1% on average. Its competing phases and elements may have used one too. Put on one zero, their energies agreed within 0.13 meV per atom in nine of ten, but about one magnetic run in fifty ended in another state."}, "notes": ["A learned potential took the relaxation's first steps, and DFT finished it. No distortion of lower symmetry was looked for, except any that an order of spins or orbitals brings, so the crystal may be unstable against one.", "The hull is built from a list of measured and predicted phases of these elements, in the same method. Most of those were relaxed by a learned potential and then loosely by DFT, which in a few left the potential's cell as it was.", "The formation energy leaves out zero-point energy, which matters with so much hydrogen.", "A label such as Li1 counts that element's sites, in the structure's order.", "The formation energy is relative to bcc Li, H₂ molecules, trigonal Se and O₂ molecules.", "The gap in r²SCAN is typically 20 to 30% too narrow, by our tests."], "structure": {"cell": {"a": 5.588, "b": 4.98, "c": 8.411, "beta": 107.28}, "sites": [["Li", "2a", 0.0607, 0, 0.3975], ["Li", "2a", 0.1843, 0.5114, 0.003], ["H", "2a", 0.4574, 0.8762, 0.3215], ["H", "2a", 0.5086, 0.115, 0.4509], ["Se", "2a", 0.2175, 0.012, 0.7924], ["O", "2a", 0.0542, 0.1336, 0.6107], ["O", "2a", 0.109, 0.1399, 0.9379], ["O", "2a", 0.1795, 0.6835, 0.7894], ["O", "2a", 0.4085, 0.9549, 0.4133], ["O", "2a", 0.4884, 0.5957, 0.1738]], "relaxed_in": "r²SCAN", "before_relaxation": {"source": "a measured one from the Crystallography Open Database", "space_group": "P2_1", "cell": {"a": 5.58, "b": 5.028, "c": 8.452, "beta": 107.63}, "sites": [["Li", "2a", 0.0618, 0, 0.3973], ["Li", "2a", 0.1851, 0.514, 0.0018], ["H", "2a", 0.4594, 0.8928, 0.3106], ["H", "2a", 0.4966, 0.1316, 0.4389], ["Se", "2a", 0.2142, 0.0137, 0.7919], ["O", "2a", 0.0553, 0.1336, 0.6113], ["O", "2a", 0.1058, 0.1423, 0.9334], ["O", "2a", 0.1728, 0.6903, 0.7891], ["O", "2a", 0.4058, 0.975, 0.3993], ["O", "2a", 0.4919, 0.5889, 0.1716]]}}, "values": {"formation_energy_eV_per_atom": -1.41, "energy_above_hull_meV_per_atom": 2, "cohesive_energy_eV_per_atom": 3.87, "band_gap_eV": 5.1, "gap_is_direct": true, "least_direct_gap_eV": 5.1, "density_g_per_cm3": 2.6, "volume_Å3_per_atom": 11.17, "magnetic_order": "none", "dimensions_of_bonding": 3, "is_polar": true, "nearest_neighbours_Å": {"H–O": 0.97, "Se–O": 1.64, "Li–O": 1.92}, "neighbours": {"Li1 and Li2": "4 O at 1.92 to 1.98 Å [LiO₄ tetrahedron, angles 102 to 123°]", "H1": "1 O at 0.97 Å, facing 1 O at 1.91 Å (O–H···O 155°)", "H2": "1 O at 0.97 Å, facing 1 O at 2.02 Å (O–H···O 152°)", "Se": "4 O (1 at 1.64 and 3 at 1.65 Å) [SeO₄ tetrahedron]", "O1, O2 and O3": "1 Se at 1.65 Å and 2 Li at 1.92 to 1.98 Å", "O4": "2 H at 0.97 Å (109° apart) and 1 Li at 1.92 Å", "O5": "1 Se at 1.64 Å and 1 Li at 1.92 Å"}, "shortest_distances_of_other_pairs_Å": {"Li–Li": 3.21}, "lowest_mixture_of_other_formulas": [{"formula": "Li2SeO4", "space_group": "R-3", "share_of_atoms": 0.7, "formation_energy_eV_per_atom": -1.569, "structure_is_from": "the Materials Project"}, {"formula": "H2O", "space_group": "Cmc2_1", "share_of_atoms": 0.3, "formation_energy_eV_per_atom": -1.045, "structure_is_from": "the Materials Project"}], "energy_above_that_mixture_meV_per_atom": 2}, "measured": ["Measured at an unlisted temperature: a = 5.580 Å, b = 5.028 Å, c = 8.452 Å and β = 107.63° (Johnston and Harrison, Acta Crystallographica E, 2003; COD 2201760). The relaxed volume is 1.1% smaller. In the measured cell, the relaxed fractional coordinates put every atom within 0.14 Å of its measured place.", "The measured enthalpy of formation is −1.471 eV per atom, at 298 K, from a table of selected values, taken here to be of the form with space group P2_1 (assessed by Wagman et al., NBS Technical Note 270-8, 1981).", "A measured enthalpy of formation is usually for about 298 K, and from the elements in their standard states. It includes zero-point motion and the heat that the compound and its elements take up from 0 K, which a calculated formation energy leaves out.", "Measured: density 2.56 g/cm³ (298 K).", "Measured: density 2.565 g/cm³.", "Measured: formation enthalpy -1420 kJ/mol for Li2SeO4(H2O) (single crystal, 298.15 K, solution calorimetry).", "Measured: formation enthalpy -1420 kJ/mol for Li2SeO4(H2O), or -1.4717 eV/atom (single crystal, 298.15 K, solution calorimetry).", "Measured: volume 11.30 Å³/atom (293 K, diffraction)."], "notes_on_the_results": {"notes": ["Through its 4 O, Li1 shares corners with 3 Li (Li–O–Li 110 to 113°) and 3 Se. Through its 4 O, Li2 shares corners with 3 Li (Li–O–Li 110 to 112°) and 4 Se. Through its 4 O, Se shares corners with 7 Li.", "Another structure of this formula, one from the Materials Project in space group P2_1 too, lies 4 meV per atom above the crystal, which counts as a tie, and has nearly the same volume.", "No moments survive from a start with parallel spins.", "The band gap is direct, at Γ. The valence bands are as high at the zone-boundary point k = (0.5, 0, −0.5), to within 0.01 eV. Here k is in the reciprocal axes of the conventional cell."]}, "run_times": {"relaxation_and_ground_state": ["r²SCAN single point (20 atoms, 48 k-points, spin-polarised): 24 s on 4 vCPUs (AMD EPYC).", "r²SCAN single point (20 atoms, 200 k-points): 11 s on 16 vCPUs (AMD EPYC).", "r²SCAN relaxation (20 atoms, 48 k-points, 5 steps): 12 s on 16 vCPUs (AMD EPYC).", "r²SCAN single point with band energies (20 atoms, 48 k-points, bands at 98 k-points): 10 s on 16 vCPUs (AMD EPYC).", "r²SCAN single point with band energies (20 atoms, 48 k-points, bands at 20 k-points): 16 s on 4 vCPUs (AMD EPYC).", "Together these used 11 vCPU-minutes."]}}